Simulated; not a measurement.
{"formula": "SmOCl", "space_group": "P4/nmm", "property": "infrared spectrum", "method": {"name": "r²SCAN, from the harmonic vibrations at Γ and the Born charges", "program": "our DFT code", "known_error": "In our tests of r²SCAN on 200 measured infrared and Raman lines of 41 crystals, half of the frequencies were within 1.6% and nine in ten within 7%, soft ones worst, but no intensity was compared with a measurement; none of those tests used our PAW files with 4f in the core."}, "notes": ["By symmetry, the optical modes are 2A1g + B1g + 3Eg, seen in Raman spectra alone; and 2A2u + 2Eu, seen in infrared spectra alone.", "Only a few kinds of bond are examined in naming a mode's motion, so it may also stretch others.", "The lines are at their harmonic, transverse frequencies. Stability away from Γ wasn't calculated. Intensities are areas, averaged over directions and for a mole of the formula as it's written. A relative one has the largest as 100, and is null where symmetry forbids the line. Brackets give the direction of the field that is absorbed. Only the main shares of the kinetic energy are given.", "The remaining notes are on the crystal's structure and ground state.", "Sm is calculated as trivalent, with its 4f electrons held in the core, so their moment and levels are left out. Its PAW file is pslibrary's, regenerated with an added f projector that was set by agreement with VASP.", "Sm's empty 4f level may really lie below the conduction band, and narrow the gap.", "The gap in r²SCAN is usually too narrow, unless a real 4f level lies inside it."], "caution": "The crystal's structure or ground state is in some doubt; see the notes after the results.", "structure": {"origin_choice": 2, "cell": {"a": 3.985, "c": 6.743}, "sites": [["Sm", "2c", 0.25, 0.25, 0.1719], ["O", "2a", 0.75, 0.25, 0], ["Cl", "2c", 0.25, 0.25, 0.6285]], "relaxed_in": "r²SCAN", "starting_structure": "a measured one from the Crystallography Open Database"}, "values": {"infrared_active_lines": 4, "strongest_line_cm-1": 358, "its_intensity_km_per_mol": 1132, "total_intensity_km_per_mol": 1715, "highest_polar_longitudinal_frequency_cm-1": 563, "lines": [{"frequency_cm-1": 106, "symmetry": "Eu (⊥ c)", "relative_intensity": 16, "raman_active": false, "kinetic_energy": "Cl 82%, Sm 18%"}, {"frequency_cm-1": 120, "symmetry": "Eg", "relative_intensity": null, "raman_active": true, "kinetic_energy": "Sm 99%"}, {"frequency_cm-1": 158, "symmetry": "A2u (∥ c)", "relative_intensity": 13, "raman_active": false, "kinetic_energy": "Cl 79%, Sm 21%"}, {"frequency_cm-1": 182, "symmetry": "A1g", "relative_intensity": null, "raman_active": true, "kinetic_energy": "Sm 85%"}, {"frequency_cm-1": 189, "symmetry": "Eg", "relative_intensity": null, "raman_active": true, "kinetic_energy": "Cl 100%"}, {"frequency_cm-1": 224, "symmetry": "A1g", "relative_intensity": null, "raman_active": true, "kinetic_energy": "Cl 85%"}, {"frequency_cm-1": 358, "symmetry": "Eu (⊥ c)", "relative_intensity": 100, "raman_active": false, "kinetic_energy": "O 92%", "motion": "stretches Sm–O"}, {"frequency_cm-1": 379, "symmetry": "B1g", "relative_intensity": null, "raman_active": true, "kinetic_energy": "O 100%", "motion": "stretches Sm–O"}, {"frequency_cm-1": 497, "symmetry": "A2u (∥ c)", "relative_intensity": 23, "raman_active": false, "kinetic_energy": "O 92%", "motion": "stretches Sm–O"}, {"frequency_cm-1": 501, "symmetry": "Eg", "relative_intensity": null, "raman_active": true, "kinetic_energy": "O 100%", "motion": "stretches Sm–O"}]}, "ground_state": {"method": "r²SCAN", "program": "our DFT code", "energy_above_hull_meV_per_atom": 0, "magnetic_order_without_4f_moments": "none"}, "notes_on_the_results": {"notes": ["The Born charges, as means over directions and each element's atoms, are 3.96 for Sm, −2.59 for O and −1.37 for Cl.", "The remaining notes are on the crystal's structure and ground state.", "Only estimates put some other structures of this formula higher, so one may still be lower. They rest partly on a stored DFT result in VASP's r²SCAN, shifted by a fit to the scale of our DFT code's r²SCAN, and partly on a structure that a learned potential relaxed, and DFT didn't."]}, "run_times": {"this_property": ["Our DFT code, r²SCAN DFPT Γ-point phonons, permittivity and Born charges with their ground state (6 atoms, 96 k-points, 384-point k-mesh for the field's response in a reduced basis, 864-point k-mesh for the sum of the electric susceptibility): 60 s on 4 vCPUs (AMD EPYC 9R45)."]}}